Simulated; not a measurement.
{"material": "amorphous Ta₂O₅", "defect": "interstitial C", "method": "These results are calculated by density functional theory, in the hybrid HSE06 unless a key names another functional. The film is modelled by 6 periodic cells, with no surface, which were chosen from 8 for a low energy and a wide gap. First the learned potential PET-MAD-S 1.6 quenched them from the melt at about 70 K/ps, with springs to keep hot anions from pairing. r²SCAN then aged each by keeping whichever of over 100 local disturbances lowered it, and r²SCAN+rVV10 relaxed it to zero stress. Plain r²SCAN then relaxed its atoms once more. Each site is a random hollow of a cell. The film only relaxes about the defect, and isn't melted or annealed with it, so an impurity that was there during growth may be bonded otherwise. The search can move the defect by a bond or more, and to another place at each charge. Our plane-wave PAW DFT code relaxed each charge at fixed volume and spin, first in r²SCAN (500 eV) from distorted starts and from the neighbouring charges' structures, and then in HSE06 (450 eV) from the best of those, at Γ. Spin–orbit coupling and zero-point motion are left out. Charged cells have Kumagai and Oba's correction, and vertical levels that of Gake et al., both in our own code, with the film's dielectric constants from perturbation theory in r²SCAN, at Γ in one to three of its cells.", "known_error": "In our tests, mostly on vacancies, H and main-group guests in oxides and nitrides, a site's thermodynamic level in HSE06 moved by 0.05 eV in VASP at the same structures (root mean square), by 0.2 in a cell four times as large, and by 0.2 with 60% more starts, which moved a mean of six sites by 0.1. Most hardly moved, and a few by 1 eV or more. Those starts moved HSE06's vertical levels by 0.4 eV, and formation energies in both HSE06 and r²SCAN by 0.2, apart from two sites in Si₃N₄. Where we compared them, HSE06's gaps of such cells lay from about 1.5 eV under measured ones (SiO₂ and AlN) to about 1 over (Nb₂O₅), so whether a level near an edge is in a real film's gap isn't settled.", "check_against_measurements": "In HSE06, eleven vertical levels in amorphous oxides were 0.9 eV from measured absorption, photoemission and detrapping energies (root mean square), which misses our bar of 0.6, though an absorption also has the attraction that these leave out. The error in a change was 1.2 eV, against 2.1 for predicting none. HSE06's thermodynamic levels in two silicate glasses failed against redox potentials in melts: under 80% of pairs were in order, and changes were worse than predicting none. A melt compensates each charge and these cells don't, and the errors follow the defect's charge, by about 1 eV for each unit.", "definitions": "A level is the Fermi level at which two relaxed charges are equal in energy, whatever barrier lies between them. A vertical level keeps the atoms of its first charge, and has no attraction between electron and hole. Each method's edges are its own highest filled and lowest empty levels of the same cell with nothing added. They can be tail states, and they and the film's own traps can lie on the miscoordinated atoms that a fast quench leaves. U is the level at which a charge gains an electron less that at which it loses one. It is given only at sites where every carrier is on or beside the defect, and the spin on the C changes in both steps with no bond between anions made or broken, so its mean needn't be the difference of the mean levels. A carrier counts as spread if under about half of it lies in a sphere of 15 atoms' volume. So small a cell can't hold a shallow, hydrogen-like state. A state with no unpaired electron is spin-restricted. Each method has its own state of each charge, which is the lowest that it found, except that one with a spread carrier has to be 0.7 eV lower to count, and one with a carrier trapped elsewhere 0.5 eV. Charges that weren't tried can be lower, as the film itself can trap further carriers. A bond is any contact within 0.45 Å of the covalent radii's sum that no third atom bridges at over 80°. Formation energies have the Fermi level at the method's own valence edge, and exchange atoms with graphite. They leave out what the glass itself gained, where undoing the defect shows a gain. If the C held all the change, its formal valence would be the charge. An atom's spin or share is that in its Voronoi cell.", "charges_tried": ["+4", "+3", "+2", "+1", "0", "−1", "−2", "−3", "−4"], "site": "4 of 6", "place_angstrom": [4.08, 4.97, 4.35], "the_host_cells_atoms_by_number_of_bonds_in_r2scan": {"O": {"2": 60, "3": 15}, "Ta": {"4": 1, "5": 14, "6": 14, "7": 1}}, "structure_before_relaxing_made_from_the_r2scan_host": {"lattice_angstrom": [[11.385, -0.149, 0.019], [-0.15, 11.592, -0.033], [0.018, -0.032, 11.585]], "positions_angstrom": {"O1": [10.08, 2.67, 7.03], "O2": [6.6, 0.81, 3.03], "O3": [1.36, 6.99, 7.25], "O4": [3.78, 0.42, 7.86], "O5": [0.48, 7.33, 9.8], "O6": [8.26, 4.22, 11.68], "O7": [0.49, 2.14, 9.58], "O8": [6.89, 9.37, 9.47], "O9": [7.6, 3.61, 7.08], "O10": [2.51, 10.36, 0.51], "O11": [4.69, 9.65, 7.81], "O12": [7.02, 8.35, 1.96], "O13": [11.04, 9.82, 5.12], "O14": [7.84, -1.3, 3.63], "O15": [6.18, 9.3, 5.57], "O16": [6.3, 3.47, 1.63], "O17": [4.39, 12.11, 4.33], "O18": [3.3, 6.65, 11.03], "O19": [7.62, 5.57, 5.23], "O20": [2.9, 8.93, 9.8], "O21": [3.16, 3.26, 3.51], "O22": [10.96, 4.2, 2.57], "O23": [5.86, 11.61, 6.14], "O24": [5.0, 9.76, 3.15], "O25": [5.49, 5.91, 6.39], "O26": [0.71, 3.21, 4.6], "O27": [2.99, 5.38, 8.45], "O28": [10.39, 6.23, 0.28], "O29": [1.05, 8.03, 0.74], "O30": [7.23, 1.32, 10.94], "O31": [9.91, 0.61, 10.91], "O32": [1.83, 5.92, 3.08], "O33": [3.13, 7.97, 2.15], "O34": [2.7, 1.44, 5.53], "O35": [10.83, 11.57, 8.2], "O36": [8.93, 3.02, 9.53], "O37": [5.44, 6.15, 1.56], "O38": [9.92, 4.56, 5.12], "O39": [10.57, 9.06, 7.38], "O40": [4.81, 8.71, 12.05], "O41": [4.74, -0.13, -0.85], "O42": [8.76, 2.34, 4.22], "O43": [1.4, 4.73, 10.34], "O44": [5.26, 4.44, 10.68], "O45": [5.44, 7.28, 4.06], "O46": [7.19, 8.03, 7.38], "O47": [10.53, 6.99, 5.65], "O48": [8.61, 5.39, 2.57], "O49": [8.7, 2.24, 1.59], "O50": [7.46, 10.57, 0.38], "O51": [10.63, 3.26, 0.09], "O52": [1.69, 3.47, 1.33], "O53": [5.51, 6.9, 9.08], "O54": [4.97, 2.94, 6.67], "O55": [10.93, 4.89, 8.23], "O56": [8.29, 5.77, 8.56], "O57": [1.56, 8.15, 4.63], "O58": [6.59, 11.63, 8.61], "O59": [1.82, 9.71, 7.11], "O60": [1.99, 11.42, 9.68], "O61": [3.05, 2.33, 10.8], "O62": [9.18, 7.98, 10.01], "O63": [1.12, 0.97, 0.16], "O64": [9.67, 8.7, 1.1], "O65": [7.14, 6.5, 11.04], "O66": [0.72, 9.73, 2.76], "O67": [3.63, 1.03, 1.75], "O68": [6.24, 3.42, 4.28], "O69": [1.26, 0.86, 3.19], "O70": [10.63, 0.6, 5.22], "O71": [8.32, 10.63, 6.8], "O72": [10.82, 6.96, 3.08], "O73": [11.19, 9.85, 10.6], "O74": [8.25, 7.74, 4.51], "O75": [9.77, 11.05, 2.4], "Ta76": [10.14, 10.75, 6.67], "Ta77": [4.39, 1.2, 6.33], "Ta78": [9.17, 4.08, 8.09], "Ta79": [6.02, 10.81, 4.24], "Ta80": [3.07, 0.58, 0.01], "Ta81": [1.41, 4.15, 3.03], "Ta82": [7.3, 2.46, 2.95], "Ta83": [11.18, 10.98, 3.55], "Ta84": [1.27, 3.03, 11.06], "Ta85": [6.26, 4.25, 5.96], "Ta86": [4.24, 5.78, 9.75], "Ta87": [8.92, 2.14, 11.29], "Ta88": [6.42, 4.98, 0.48], "Ta89": [9.8, 4.78, 1.17], "Ta90": [3.02, 1.44, 3.56], "Ta91": [6.43, 11.18, 10.41], "Ta92": [1.08, 5.91, 8.8], "Ta93": [5.16, 7.96, 2.25], "Ta94": [10.33, 2.7, 5.2], "Ta95": [8.29, 9.75, 1.81], "Ta96": [1.19, 7.81, 2.8], "Ta97": [0.49, 8.29, 6.22], "Ta98": [10.72, 8.1, 11.14], "Ta99": [2.96, 10.22, 8.42], "Ta100": [6.54, 9.98, 7.49], "Ta101": [7.51, 7.32, 9.38], "Ta102": [2.94, 8.55, 11.71], "Ta103": [0.22, 0.26, 10.04], "Ta104": [6.63, 7.31, 5.51], "Ta105": [9.4, 6.22, 4.26], "C106": [4.08, 4.97, 4.35]}}, "gap_in_hse06_ev": 5.05, "gap_in_r2scan_ev": 3.94, "levels": [{"charges": "+4/+3", "above_valence_edge_in_hse06_ev": 3.64, "below_conduction_edge_in_hse06_ev": 1.41, "above_valence_edge_in_r2scan_ev": 2.78, "notes_on_hse06": ["Here a carrier lies mainly on the film's atoms beyond the defect's first neighbours at charge +3, in a trap that the film has anyway or that the defect made."]}, {"charges": "+3/+2", "above_valence_edge_in_hse06_ev": 2.01, "below_conduction_edge_in_hse06_ev": 3.04, "above_valence_edge_in_r2scan_ev": 1.15, "notes_on_hse06": ["Here a carrier lies mainly on the film's atoms beyond the defect's first neighbours at charge +3, in a trap that the film has anyway or that the defect made."]}, {"charges": "+2/+1", "above_valence_edge_in_hse06_ev": 3.97, "below_conduction_edge_in_hse06_ev": 1.08, "above_valence_edge_in_r2scan_ev": 3.14}, {"charges": "+1/0", "above_valence_edge_in_hse06_ev": 3.49, "below_conduction_edge_in_hse06_ev": 1.57, "above_valence_edge_in_r2scan_ev": 2.71}, {"charges": "0/−1", "above_valence_edge_in_hse06_ev": 3.76, "below_conduction_edge_in_hse06_ev": 1.29, "above_valence_edge_in_r2scan_ev": 2.98}, {"charges": "−1/−2", "above_valence_edge_in_hse06_ev": 4.29, "below_conduction_edge_in_hse06_ev": 0.76, "above_valence_edge_in_r2scan_ev": 3.49}, {"charges": "−2/−3", "above_valence_edge_in_hse06_ev": 4.13, "below_conduction_edge_in_hse06_ev": 0.92, "above_valence_edge_in_r2scan_ev": 3.14, "notes_on_hse06": ["Here neither charge is the lowest anywhere in the gap."]}, {"charges": "−3/−4", "above_valence_edge_in_hse06_ev": 3.16, "below_conduction_edge_in_hse06_ev": 1.89, "above_valence_edge_in_r2scan_ev": 2.41}, {"charges": "+4/+2", "above_valence_edge_in_hse06_ev": 2.83, "below_conduction_edge_in_hse06_ev": 2.23, "above_valence_edge_in_r2scan_ev": 1.97}, {"charges": "+2/0", "above_valence_edge_in_hse06_ev": 3.73, "below_conduction_edge_in_hse06_ev": 1.32, "above_valence_edge_in_r2scan_ev": 2.93}, {"charges": "−1/−3", "above_valence_edge_in_hse06_ev": 4.21, "below_conduction_edge_in_hse06_ev": 0.84, "above_valence_edge_in_r2scan_ev": 3.31}, {"charges": "−2/−4", "above_valence_edge_in_hse06_ev": 3.65, "below_conduction_edge_in_hse06_ev": 1.41, "above_valence_edge_in_r2scan_ev": 2.77}, {"charges": "−1/−4", "above_valence_edge_in_hse06_ev": 3.86, "below_conduction_edge_in_hse06_ev": 1.19, "above_valence_edge_in_r2scan_ev": 3.01}], "vertical_levels": [{"from_charge": "+1", "to_charge": "+2", "above_valence_edge_in_hse06_ev": 2.71, "below_conduction_edge_in_hse06_ev": 2.35}, {"from_charge": "0", "to_charge": "+1", "above_valence_edge_in_hse06_ev": 1.92, "below_conduction_edge_in_hse06_ev": 3.13}, {"from_charge": "−1", "to_charge": "0", "above_valence_edge_in_hse06_ev": 2.49, "below_conduction_edge_in_hse06_ev": 2.56}, {"from_charge": "−1", "to_charge": "−2", "above_valence_edge_in_hse06_ev": 5.17, "below_conduction_edge_in_hse06_ev": -0.12, "notes_on_hse06": ["Here it lies within the conduction band."]}, {"from_charge": "−2", "to_charge": "−1", "above_valence_edge_in_hse06_ev": 3.33, "below_conduction_edge_in_hse06_ev": 1.72}, {"from_charge": "−3", "to_charge": "−2", "above_valence_edge_in_hse06_ev": 1.54, "below_conduction_edge_in_hse06_ev": 3.52}, {"from_charge": "−3", "to_charge": "−4", "above_valence_edge_in_hse06_ev": 4.28, "below_conduction_edge_in_hse06_ev": 0.77}, {"from_charge": "−4", "to_charge": "−3", "above_valence_edge_in_hse06_ev": 2.11, "below_conduction_edge_in_hse06_ev": 2.94}], "u_by_charge_in_hse06_ev": {"+1": -0.48, "0": 0.27, "−1": 0.54, "−2": -0.16, "−3": -0.97}, "states_in_hse06": [{"charge": "+4", "unpaired_electrons": 0, "lowest_of_the_charges_tried_at_fermi_levels": "below 2.83 eV", "formation_energy_in_r2scan_ev": -6.13, "correction_included_in_hse06_ev": 0.96, "bonds_of_the_added_C": "O at 1.26, O at 1.26, O at 1.32 Å", "unpaired_electrons_tried_in_either_method": [0], "starts": {"HSE06": 1, "r²SCAN": 11}, "largest_force_ev_per_angstrom": 0.018, "relaxed_positions_of_atoms_that_moved_over_0.15_angstrom": {"O1": [10.14, 2.82, 7.03], "O2": [5.57, 1.25, 3.8], "O3": [1.3, 6.78, 7.26], "O4": [3.47, 0.5, 7.63], "O6": [8.19, 4.02, 11.84], "O9": [7.77, 3.88, 6.93], "O11": [4.72, 9.79, 7.75], "O12": [6.98, 8.64, 2.25], "O13": [11.28, 9.88, 5.2], "O14": [7.35, -0.31, 3.19], "O15": [6.34, 9.47, 5.49], "O16": [6.24, 3.31, 2.48], "O17": [3.74, 11.46, 4.73], "O19": [7.48, 5.63, 4.96], "O21": [4.02, 3.19, 2.79], "O24": [4.77, 9.8, 3.15], "O25": [5.67, 6.02, 6.64], "O27": [3.06, 5.29, 8.72], "O28": [10.35, 6.19, 0.05], "O31": [9.85, 0.61, 10.77], "O34": [3.24, 2.25, 5.09], "O37": [5.56, 6.22, 1.87], "O38": [9.73, 4.43, 4.81], "O42": [8.43, 2.17, 4.41], "O43": [1.31, 4.7, 10.56], "O44": [5.53, 4.65, 11.11], "O45": [5.36, 7.44, 4.23], "O47": [10.5, 6.85, 5.61], "O48": [8.42, 5.59, 2.18], "O49": [8.46, 1.79, 1.57], "O51": [10.52, 3.16, 0.2], "O52": [1.63, 3.15, 1.57], "O53": [5.61, 6.87, 9.31], "O54": [5.25, 2.95, 6.78], "O55": [10.95, 4.88, 8.45], "O57": [1.47, 8.0, 4.63], "O59": [1.84, 9.48, 7.2], "O64": [9.57, 8.71, 0.97], "O65": [7.32, 6.74, 11.21], "O67": [3.79, 0.83, 1.65], "O68": [5.29, 4.17, 4.29], "O69": [1.55, 0.73, 3.36], "O75": [9.72, 10.86, 2.68], "Ta79": [5.66, 10.85, 4.33], "Ta81": [1.22, 4.09, 3.07], "Ta82": [7.37, 1.66, 3.03], "Ta83": [11.33, 10.92, 3.61], "Ta85": [6.26, 4.43, 6.01], "Ta86": [4.38, 5.71, 9.99], "Ta88": [6.8, 5.43, 0.72], "Ta90": [3.37, 1.21, 3.48], "Ta92": [1.17, 5.85, 8.95], "Ta100": [6.59, 10.13, 7.47], "Ta101": [7.53, 7.45, 9.29], "C106": [5.16, 3.57, 3.19]}}, {"charge": "+3", "unpaired_electrons": 1, "carriers": "some trapped elsewhere in the film", "formation_energy_in_r2scan_ev": -3.35, "correction_included_in_hse06_ev": 0.56, "bonds_of_the_added_C": "O at 1.26, O at 1.26, O at 1.32 Å", "atoms_with_most_spin": [{"atom": "Ta90", "spin": 0.43, "from_the_added_atom_angstrom": 3.0, "bonds": "O at 1.93, O at 1.94, O at 1.96, O at 2.04, O at 2.21, O at 2.27, Ta at 3.20 Å"}, {"atom": "Ta81", "spin": 0.21, "from_the_added_atom_angstrom": 3.8, "bonds": "O at 1.83, O at 1.84, O at 1.89, O at 1.94, O at 2.75, Ta at 3.20 Å"}], "other_minima": [{"uncorrected_energy_over_this_in_hse06_ev": 0.71, "unpaired_electrons": 1, "carriers": "on or beside the defect"}, {"uncorrected_energy_over_this_in_hse06_ev": 0.79, "unpaired_electrons": 1, "carriers": "on or beside the defect"}], "unpaired_electrons_tried_in_either_method": [1], "starts": {"HSE06": 3, "r²SCAN": 19}, "largest_force_ev_per_angstrom": 0.026, "relaxed_positions_of_atoms_that_moved_over_0.15_angstrom": {"O1": [10.12, 2.83, 7.03], "O2": [5.53, 1.33, 3.78], "O3": [1.3, 6.79, 7.22], "O4": [3.44, 0.5, 7.64], "O6": [8.27, 4.05, 11.93], "O8": [6.93, 9.49, 9.39], "O9": [7.76, 3.9, 6.95], "O11": [4.72, 9.8, 7.76], "O12": [6.96, 8.67, 2.26], "O13": [11.33, 9.89, 5.21], "O14": [7.27, -0.29, 3.18], "O15": [6.3, 9.5, 5.47], "O16": [6.26, 3.37, 2.46], "O17": [3.69, 11.57, 4.76], "O18": [3.38, 6.62, 11.17], "O19": [7.49, 5.66, 4.99], "O21": [4.04, 3.35, 2.75], "O23": [5.77, 11.76, 6.17], "O24": [4.7, 9.79, 3.18], "O25": [5.67, 6.06, 6.64], "O26": [0.59, 3.11, 4.66], "O27": [3.1, 5.37, 8.71], "O28": [10.4, 6.18, 0.11], "O32": [1.82, 5.72, 3.06], "O34": [3.25, 2.33, 5.14], "O37": [5.62, 6.24, 1.87], "O38": [9.7, 4.43, 4.82], "O39": [10.51, 8.95, 7.25], "O42": [8.42, 2.16, 4.4], "O43": [1.34, 4.71, 10.49], "O44": [5.57, 4.66, 11.09], "O45": [5.35, 7.43, 4.23], "O47": [10.51, 6.87, 5.55], "O48": [8.46, 5.59, 2.27], "O49": [8.44, 1.78, 1.57], "O52": [1.68, 3.19, 1.44], "O53": [5.63, 6.92, 9.33], "O54": [5.25, 2.98, 6.79], "O55": [10.96, 4.91, 8.42], "O57": [1.48, 7.96, 4.6], "O59": [1.83, 9.47, 7.19], "O64": [9.54, 8.71, 0.99], "O65": [7.36, 6.75, 11.2], "O66": [0.64, 9.53, 2.76], "O67": [3.77, 0.95, 1.6], "O68": [5.34, 4.21, 4.29], "O69": [1.51, 0.66, 3.31], "O72": [10.77, 6.71, 2.91], "O75": [9.68, 10.86, 2.69], "Ta77": [4.36, 1.36, 6.33], "Ta78": [9.21, 4.2, 8.18], "Ta79": [5.55, 10.91, 4.32], "Ta81": [1.37, 3.94, 3.09], "Ta82": [7.34, 1.67, 3.03], "Ta83": [11.34, 10.87, 3.58], "Ta85": [6.25, 4.45, 6.04], "Ta86": [4.4, 5.74, 9.99], "Ta88": [6.84, 5.43, 0.71], "Ta90": [3.29, 1.39, 3.42], "Ta92": [1.18, 5.89, 8.92], "Ta93": [5.07, 8.04, 2.35], "Ta96": [1.21, 7.6, 2.77], "Ta100": [6.57, 10.17, 7.44], "Ta101": [7.55, 7.48, 9.28], "Ta104": [6.69, 7.45, 5.48], "C106": [5.19, 3.65, 3.17]}}, {"charge": "+2", "unpaired_electrons": 0, "carriers": "on or beside the defect", "lowest_of_the_charges_tried_at_fermi_levels": "above 2.83 eV and below 3.73 eV", "formation_energy_in_r2scan_ev": -2.2, "correction_included_in_hse06_ev": 0.36, "bonds_of_the_added_C": "O at 1.11, Ta at 2.34 Å", "unpaired_electrons_tried_in_either_method": [0, 2], "starts": {"HSE06": 1, "r²SCAN": 28}, "largest_force_ev_per_angstrom": 0.02, "relaxed_positions_of_atoms_that_moved_over_0.15_angstrom": {"O2": [5.74, 1.13, 3.39], "O4": [3.48, 0.56, 7.62], "O6": [8.36, 4.19, 11.95], "O11": [4.69, 9.86, 7.76], "O12": [7.01, 8.52, 1.97], "O13": [11.23, 9.84, 5.2], "O14": [7.56, -0.81, 3.35], "O17": [3.9, 11.49, 4.69], "O21": [3.11, 4.94, 6.12], "O22": [12.03, 4.1, 1.57], "O23": [5.93, 11.77, 6.08], "O26": [0.33, 3.03, 4.12], "O27": [2.93, 5.32, 8.65], "O28": [10.21, 6.23, 0.17], "O30": [7.05, 1.34, 10.85], "O32": [2.1, 5.83, 3.18], "O34": [3.42, 2.21, 5.03], "O36": [8.83, 3.08, 9.64], "O37": [5.59, 6.21, 1.54], "O41": [4.61, -0.12, -1.08], "O42": [8.52, 2.28, 4.28], "O43": [1.19, 4.72, 10.48], "O47": [10.65, 6.98, 5.49], "O48": [8.9, 4.98, 2.73], "O49": [8.25, 1.83, 1.65], "O51": [10.44, 3.07, 0.29], "O52": [2.98, 2.98, 2.69], "O54": [5.18, 2.95, 6.87], "O61": [2.87, 2.45, 11.2], "O66": [0.59, 9.47, 2.79], "O67": [3.84, 0.76, 1.57], "O68": [6.2, 3.65, 4.32], "O69": [1.63, 0.53, 3.34], "O72": [10.97, 6.34, 2.84], "O74": [8.33, 7.69, 4.37], "O75": [9.82, 10.96, 2.53], "Ta79": [5.82, 10.79, 4.28], "Ta81": [1.6, 4.06, 3.17], "Ta82": [7.02, 2.45, 3.02], "Ta83": [11.32, 10.85, 3.57], "Ta84": [1.03, 3.03, 11.19], "Ta87": [8.7, 2.13, 11.41], "Ta89": [10.1, 4.83, 1.27], "Ta90": [3.39, 1.15, 3.37], "Ta94": [10.12, 2.54, 5.2], "Ta95": [8.25, 9.91, 1.75], "Ta96": [1.28, 7.61, 2.77], "Ta103": [0.09, 0.26, 10.11], "Ta105": [9.46, 6.09, 4.32], "C106": [2.55, 4.5, 5.27]}}, {"charge": "+1", "unpaired_electrons": 1, "carriers": "on or beside the defect", "formation_energy_in_r2scan_ev": 0.94, "correction_included_in_hse06_ev": 0.11, "bonds_of_the_added_C": "O at 1.13, Ta at 2.15 Å", "atoms_with_most_spin": [{"atom": "Ta81", "spin": 0.43, "from_the_added_atom_angstrom": 2.1, "bonds": "O at 1.86, O at 1.88, O at 1.95, O at 2.01, C at 2.15 Å"}, {"atom": "C106", "spin": 0.23}, {"atom": "O21", "spin": 0.11, "from_the_added_atom_angstrom": 1.1, "bonds": "C at 1.13 Å"}], "other_minima": [{"uncorrected_energy_over_this_in_hse06_ev": 0.36, "unpaired_electrons": 1}], "unpaired_electrons_tried_in_either_method": [1], "starts": {"HSE06": 2, "r²SCAN": 18}, "largest_force_ev_per_angstrom": 0.035, "relaxed_positions_of_atoms_that_moved_over_0.15_angstrom": {"O2": [5.72, 1.14, 3.39], "O4": [3.45, 0.55, 7.61], "O6": [8.35, 4.19, 11.96], "O7": [0.41, 2.23, 9.75], "O11": [4.69, 9.86, 7.76], "O12": [7.02, 8.53, 1.97], "O13": [11.25, 9.83, 5.22], "O14": [7.54, -0.79, 3.34], "O17": [3.91, 11.48, 4.69], "O21": [3.13, 5.0, 6.02], "O22": [12.01, 4.07, 1.54], "O23": [5.93, 11.77, 6.09], "O25": [5.62, 6.0, 6.39], "O26": [0.23, 2.97, 4.07], "O27": [2.94, 5.31, 8.64], "O28": [10.22, 6.23, 0.22], "O30": [7.03, 1.34, 10.84], "O31": [9.76, 0.66, 10.89], "O32": [2.14, 5.85, 2.99], "O34": [3.38, 2.18, 5.03], "O36": [8.81, 3.08, 9.62], "O37": [5.61, 6.22, 1.53], "O38": [9.95, 4.44, 5.29], "O41": [4.61, -0.13, -1.11], "O42": [8.49, 2.27, 4.27], "O43": [1.23, 4.7, 10.48], "O47": [10.64, 6.96, 5.52], "O48": [8.94, 4.91, 2.77], "O49": [8.23, 1.82, 1.64], "O51": [10.42, 3.06, 0.27], "O52": [2.88, 2.87, 2.64], "O54": [5.16, 2.94, 6.84], "O57": [1.59, 7.98, 4.59], "O61": [2.89, 2.44, 11.21], "O66": [0.55, 9.45, 2.79], "O67": [3.89, 0.7, 1.55], "O68": [6.19, 3.67, 4.31], "O69": [1.62, 0.47, 3.34], "O72": [10.98, 6.31, 2.89], "O74": [8.35, 7.67, 4.37], "O75": [9.8, 10.97, 2.53], "Ta79": [5.81, 10.81, 4.28], "Ta81": [1.6, 4.1, 3.27], "Ta82": [7.0, 2.46, 3.0], "Ta83": [11.31, 10.83, 3.58], "Ta84": [1.06, 3.04, 11.28], "Ta87": [8.7, 2.14, 11.4], "Ta89": [10.13, 4.8, 1.29], "Ta90": [3.36, 1.16, 3.33], "Ta94": [10.1, 2.51, 5.18], "Ta95": [8.25, 9.92, 1.74], "Ta96": [1.29, 7.58, 2.75], "Ta103": [0.09, 0.29, 10.14], "Ta104": [6.75, 7.34, 5.42], "Ta105": [9.47, 6.04, 4.35], "C106": [2.59, 4.59, 5.12]}}, {"charge": "0", "unpaired_electrons": 0, "carriers": "on or beside the defect", "lowest_of_the_charges_tried_at_fermi_levels": "above 3.73 eV and below 3.76 eV", "formation_energy_in_r2scan_ev": 3.65, "bonds_of_the_added_C": "O at 1.21, Ta at 2.01, Ta at 2.27 Å", "other_minima": [{"uncorrected_energy_over_this_in_hse06_ev": 0.78, "unpaired_electrons": 2}], "unpaired_electrons_tried_in_either_method": [0, 2], "starts": {"HSE06": 2, "r²SCAN": 30}, "largest_force_ev_per_angstrom": 0.027, "relaxed_positions_of_atoms_that_moved_over_0.15_angstrom": {"O2": [5.82, 1.03, 3.35], "O4": [3.53, 0.5, 7.69], "O6": [8.28, 4.11, 11.86], "O11": [4.73, 9.81, 7.79], "O12": [7.02, 8.49, 2.02], "O13": [11.22, 9.86, 5.16], "O14": [7.62, -0.88, 3.45], "O16": [6.29, 3.53, 1.79], "O17": [3.93, 11.5, 4.73], "O21": [3.55, 4.39, 3.49], "O23": [5.95, 11.78, 6.11], "O32": [1.61, 5.88, 2.87], "O34": [3.29, 2.14, 5.2], "O41": [4.71, -0.13, -1.03], "O49": [8.32, 1.85, 1.61], "O51": [10.55, 3.16, 0.21], "O54": [5.18, 2.94, 6.92], "O67": [3.74, 1.05, 1.54], "O69": [1.54, 0.72, 3.32], "Ta79": [5.84, 10.78, 4.32], "Ta80": [3.05, 0.59, -0.15], "Ta82": [7.09, 2.37, 3.04], "Ta83": [11.33, 10.97, 3.57], "Ta90": [3.4, 1.19, 3.42], "C106": [3.54, 3.19, 3.34]}}, {"charge": "−1", "unpaired_electrons": 1, "carriers": "on or beside the defect", "lowest_of_the_charges_tried_at_fermi_levels": "above 3.76 eV and below 3.86 eV", "formation_energy_in_r2scan_ev": 6.63, "correction_included_in_hse06_ev": 0.01, "bonds_of_the_added_C": "O at 1.24, Ta at 1.92, Ta at 2.25 Å", "atoms_with_most_spin": [{"atom": "C106", "spin": 0.35}, {"atom": "Ta90", "spin": 0.29, "from_the_added_atom_angstrom": 1.9, "bonds": "C at 1.92, O at 1.94, O at 1.98, O at 1.98, O at 2.05 Å"}, {"atom": "O21", "spin": 0.17, "from_the_added_atom_angstrom": 1.2, "bonds": "C at 1.24, Ta at 2.15 Å"}], "unpaired_electrons_tried_in_either_method": [1, 3], "starts": {"HSE06": 1, "r²SCAN": 27}, "largest_force_ev_per_angstrom": 0.036, "relaxed_positions_of_atoms_that_moved_over_0.15_angstrom": {"O2": [6.51, 0.87, 3.19], "O17": [4.26, 11.88, 4.36], "O21": [3.43, 4.4, 3.98], "O32": [1.68, 5.95, 2.85], "O34": [2.59, 1.28, 5.53], "O49": [8.6, 2.07, 1.56], "O68": [6.37, 3.52, 4.29], "O69": [1.11, 0.97, 3.15], "C106": [3.43, 3.18, 3.74]}}, {"charge": "−2", "unpaired_electrons": 0, "carriers": "on or beside the defect", "formation_energy_in_r2scan_ev": 10.12, "correction_included_in_hse06_ev": 0.16, "bonds_of_the_added_C": "O at 1.30, Ta at 1.85, Ta at 2.20 Å", "unpaired_electrons_tried_in_either_method": [0, 2], "starts": {"HSE06": 1, "r²SCAN": 22}, "largest_force_ev_per_angstrom": 0.041, "relaxed_positions_of_atoms_that_moved_over_0.15_angstrom": {"O1": [9.94, 2.61, 7.02], "O9": [7.44, 3.66, 7.17], "O21": [3.43, 4.38, 3.92], "O26": [0.71, 3.32, 4.76], "O32": [1.68, 5.94, 2.89], "O34": [2.53, 0.95, 5.55], "O38": [9.82, 4.57, 5.31], "O42": [8.87, 2.4, 4.07], "O49": [8.62, 2.08, 1.53], "O54": [4.81, 2.93, 6.54], "O69": [1.07, 1.02, 3.12], "Ta77": [4.24, 1.14, 6.2], "Ta81": [1.56, 4.06, 3.14], "Ta89": [9.9, 4.78, 1.29], "C106": [3.43, 3.1, 3.76]}}, {"charge": "−3", "unpaired_electrons": 1, "carriers": "on or beside the defect", "formation_energy_in_r2scan_ev": 13.25, "correction_included_in_hse06_ev": 0.31, "bonds_of_the_added_C": "Ta at 2.12, Ta at 2.12, Ta at 2.17 Å", "atoms_with_most_spin": [{"atom": "C106", "spin": 0.72}], "unpaired_electrons_tried_in_either_method": [1], "starts": {"HSE06": 1, "r²SCAN": 22}, "largest_force_ev_per_angstrom": 0.03, "relaxed_positions_of_atoms_that_moved_over_0.15_angstrom": {"O1": [10.5, 2.83, 7.08], "O2": [6.48, 0.94, 3.22], "O3": [1.47, 7.07, 7.43], "O5": [0.4, 7.5, 9.8], "O9": [8.18, 3.65, 6.84], "O10": [2.53, 10.21, 0.38], "O14": [7.76, -1.24, 3.51], "O17": [4.2, 11.88, 4.29], "O18": [2.73, 6.72, 10.53], "O19": [7.7, 5.7, 5.4], "O20": [2.99, 9.05, 9.71], "O22": [11.06, 4.32, 2.48], "O25": [6.0, 3.92, 8.16], "O27": [3.03, 5.14, 8.36], "O36": [9.07, 3.08, 9.53], "O40": [4.75, 8.41, 11.9], "O44": [5.23, 4.62, 10.59], "O53": [5.66, 6.91, 9.16], "O54": [5.0, 2.81, 6.2], "O55": [11.16, 5.04, 8.49], "O56": [8.44, 5.82, 8.56], "O62": [9.14, 8.12, 10.08], "O67": [3.56, 0.89, 1.76], "O68": [6.53, 3.59, 4.38], "Ta78": [9.51, 4.18, 8.16], "Ta80": [3.03, 0.41, 0.02], "Ta85": [6.48, 4.2, 6.22], "Ta86": [4.87, 5.32, 8.62], "Ta92": [1.44, 6.05, 9.12], "Ta102": [2.9, 8.31, 11.54], "C106": [5.4, 5.99, 6.62]}}, {"charge": "−4", "unpaired_electrons": 0, "carriers": "on or beside the defect", "lowest_of_the_charges_tried_at_fermi_levels": "above 3.86 eV", "formation_energy_in_r2scan_ev": 15.67, "correction_included_in_hse06_ev": 0.68, "bonds_of_the_added_C": "Ta at 2.01, Ta at 2.03, Ta at 2.06 Å", "unpaired_electrons_tried_in_either_method": [0], "starts": {"HSE06": 1, "r²SCAN": 21}, "largest_force_ev_per_angstrom": 0.037, "relaxed_positions_of_atoms_that_moved_over_0.15_angstrom": {"O1": [10.47, 2.82, 7.07], "O2": [6.45, 0.93, 3.24], "O3": [1.47, 7.09, 7.43], "O5": [0.39, 7.51, 9.8], "O9": [8.17, 3.74, 6.85], "O10": [2.52, 10.22, 0.39], "O14": [7.75, -1.25, 3.5], "O17": [4.17, 11.83, 4.3], "O18": [2.7, 6.72, 10.56], "O19": [7.68, 5.69, 5.3], "O20": [2.97, 9.05, 9.71], "O22": [11.06, 4.32, 2.48], "O24": [4.97, 9.7, 3.01], "O25": [5.95, 3.89, 8.13], "O27": [3.03, 5.18, 8.38], "O36": [9.07, 3.08, 9.52], "O38": [9.99, 4.6, 5.0], "O40": [4.74, 8.42, 11.89], "O43": [1.34, 4.63, 10.44], "O44": [5.26, 4.6, 10.57], "O49": [8.6, 2.12, 1.56], "O53": [5.66, 6.93, 9.18], "O54": [5.0, 2.77, 6.16], "O55": [11.18, 5.04, 8.47], "O56": [8.47, 5.84, 8.59], "O62": [9.13, 8.16, 10.09], "O67": [3.55, 0.89, 1.76], "O68": [6.52, 3.59, 4.35], "Ta77": [4.35, 1.09, 6.22], "Ta78": [9.51, 4.19, 8.17], "Ta80": [3.03, 0.41, 0.02], "Ta85": [6.43, 4.23, 6.2], "Ta86": [4.9, 5.37, 8.49], "Ta88": [6.35, 4.99, 0.34], "Ta92": [1.45, 6.05, 9.13], "Ta102": [2.91, 8.31, 11.54], "C106": [5.39, 5.94, 6.57]}}]}